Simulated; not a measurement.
{"formula": "TaNi4Pt", "space_group": "F-43m", "property": "orbital make-up of the electronic states", "method": {"name": "r²SCAN, with Löwdin's projections of the states", "program": "our DFT code", "known_error": "In our tests on 61 crystals, our DFT code and VASP agreed within 0.05 eV on a centre and 1 point on a share nine times in ten, but another choice of orbitals often changes a share by 10 to 60% of itself, and typically moves a centre by 0.1 eV, or by 0.3 for an early metal's d and 0.7 for a metal's p."}, "notes": ["Our DFT code projects the states on free atoms' orbitals, made orthogonal by Löwdin's method, and our own script averages over energy, so counts and shares are approximate.", "A shell's centre is the mean energy of the middle 80% of its filled states, over all its element's atoms, and its marks are the means around their 10% and 90% points. Its count includes its share of the bonds, so a formally empty shell has one too.", "Energies are from the Fermi level, and states are counted down to −12 eV, or −17 for Ta 5d. A shell may have gaps between its marks, so its centre is a mean and needn't be a level. Weight in a distant band can pull a mark far out, and the centre too.", "Densities of states are of both spins, and are converged to about 5%, except beside narrow peaks and in dips. Those at the Fermi level are averaged over about 0.1 eV, so beside a steep edge they take in its tail.", "The rest of the states lies in shells that aren't named, such as most elements' outer s, or in no orbital, as between the atoms. Most metals' empty p shells aren't projected on, so their neighbours' counts and shares take in part of that weight.", "These states are calculated without spin–orbit coupling, which would split Pt 5d and Ta 5d."], "caution": "The crystal's structure or ground state is in some doubt; see the notes after the results.", "values": {"filled_shells": {"Ta 5d": {"electrons_per_atom": 4.0, "centre_eV": -3.23, "lower_mark_eV": -5.8, "upper_mark_eV": -0.9}, "Ni 3d": {"electrons_per_atom": 8.8, "centre_eV": -2.17, "lower_mark_eV": -4.3, "upper_mark_eV": -0.6}, "Pt 5d": {"electrons_per_atom": 9.0, "centre_eV": -3.77, "lower_mark_eV": -5.6, "upper_mark_eV": -1.0}}, "states_at_the_fermi_level_per_eV_per_atom": 0.54, "mean_states_per_eV_per_atom_in_ranges_from_the_fermi_level": {"−1.5 to 0 eV": 1.77, "−0.3 to 0 eV": 0.74, "0 to 0.3 eV": 0.52, "0 to 1.5 eV": 0.55}, "shares_at_the_fermi_level_percent": {"Ni 3d": 71, "Ta 5d": 12, "Pt 5d": 7, "the rest": 9}, "states_at_the_fermi_level_per_eV_per_atom_of_its_element": {"Ta 5d": 0.4, "Ni 3d": 0.57, "Pt 5d": 0.23}}, "structure": {"cell": {"a": 6.621}, "sites": [["Ta", "4a", 0, 0, 0], ["Ni", "16e", 0.6248, 0.6248, 0.6248], ["Pt", "4c", 0.25, 0.25, 0.25]], "relaxed_in": "r²SCAN", "starting_structure": "a calculated one from the Alexandria database"}, "ground_state": {"method": "r²SCAN", "program": "our DFT code", "energy_above_hull_meV_per_atom": 0, "magnetic_order": "ferromagnetic", "kind_of_order_is_decided_in_this_method": false}, "notes_on_the_results": {"notes": ["Within 1.5 eV of the Fermi level the density of states, per eV and atom and averaged over about 0.1 eV, is highest (2.94) at −0.90 eV. It stays above half of that from −1.93 to −0.43 eV, which reaches beyond those 1.5 eV. Within 1.5 eV of the Fermi level it is lowest (0.11) at the upper end of that range.", "The remaining notes are on the crystal's structure and ground state.", "The magnetic order is undecided, since the lowest states are too close to rank with confidence. DFT often gives a metal weak moments that the real one lacks, so this one's may not be real."]}, "run_times": {"this_property": ["Our DFT code, r²SCAN single point with density of states (6 atoms, 9×9×9 k-mesh, 17×17×17 k-mesh for the density of states, spin-polarised): 69 s on 4 vCPUs (AMD EPYC)."]}}